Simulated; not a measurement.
{"formula": "NaBrO3", "space_group": "P2_13", "property": "the elastic constants, and the bulk, shear and Young's moduli", "method": {"name": "small strains, starting from the crystal as relaxed in AM05", "program": "VASP 6.6.1", "run_in": "AM05", "as_run": ["VASP strained the relaxed crystal, in AM05."], "in_general": "The cell is strained slightly along each independent direction, its atoms are relaxed, and the elastic constants are read from the stresses, in the ground state's own method and magnetic order. The moduli are Hill's means for a dense polycrystal at 0 K. They say how a perfect crystal gives at first, and nothing of when it yields or breaks. Our DFT code, VASP or ABINIT gives the forces and stresses, and our own scripts fit the constants to them. Outside our DFT code they also relax the atoms, and they correct VASP's stress for its cutoff."}, "notes": ["VASP strained the relaxed crystal, in AM05."], "values": {"bulk_modulus_in_GPa": 23, "shear_modulus_in_GPa": 15, "Young's_modulus_in_GPa": 37}, "structure": {"cell": {"a": 6.789}, "sites": [["Na", "4a", 0.0769, 0.0769, 0.0769], ["Br", "4a", 0.4061, 0.4061, 0.4061], ["O", "12b", 0.0076, 0.2127, 0.4034]], "relaxed_in": "AM05", "starting_structure": "a measured one from the Crystallography Open Database"}, "notes_on_the_results": {"notes": ["Elastic constants in GPa (atoms relaxed under strains of about 1%): C₁₁ = 45.3, C₁₂ = 12.5, C₄₄ = 14.3.", "A polycrystal, by Hill's mean: bulk modulus 23.4 GPa, shear modulus 15.1 GPa, Young's modulus 37.3 GPa, Poisson's ratio 0.23."]}, "run_times": {"this_calculation": ["The learned potential PET-OMat, finite-difference Hessian to precondition DFT's relaxation, 3 runs (20 atoms): 11 to 15 s each on 4 vCPUs (AMD EPYC), summing to 41 s.", "VASP, AM05 relaxation in a fixed cell for the elastic constants, 3 runs (20 atoms, 54 k-points): from 84 s (3 steps) to 4.7 min (6 steps) on 32 vCPUs (AMD EPYC), summing to 9.9 min.", "Together these used 5.3 vCPU-hours."]}}